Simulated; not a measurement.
{"step": "SiCl2CH3* → CH3* + SiCl2*", "face": "Ni(111)", "about": "Part of a network of reactions for the thermal atomic layer deposition of Ni on itself. The slab was cut from the crystal at rev-vdW-DF2's lattice (a = 3.497 Å), and is 6.1 Å thick, with its lowest 50% of atoms held. It's a magnet in rev-vdW-DF2, with up to 0.7 μB on an atom, and the learned potentials that proposed its structures take no spin. In rev-vdW-DF2's tests of this slab with Cl, CO and an adatom, a finer k-mesh than the energies' moved an energy of adsorption by up to 0.01 eV (0.8%), a wider cell (where the site was the same) by 0.007 eV (0.4%), and more held layers by 0.01 eV (0.6%), where the percentages are of those energies' mean size. r²SCAN+rVV10 makes the clean slab a stronger magnet than rev-vdW-DF2 does (0.81 μB an atom against 0.65), and can stand apart on it: counted from CH₄ and H₂, it puts a C atom 0.48 eV higher, against at most 0.13 on the pure metals without spin.", "method": "Plane-wave PAW DFT in our DFT code. rev-vdW-DF2 made the structures and vibrations, from starts that learned potentials proposed, and r²SCAN+rVV10, optB88-vdW and RPBE are single points on those structures. optB88-vdW is close kin to rev-vdW-DF2, so their agreement shows little, and RPBE has no dispersion, so it binds large fragments too weakly. A star marks what is adsorbed. Each fragment is alone in its cell on a clean face, where a film that grows is crowded and rough. Energies are electronic, with no zero-point energy unless they say so. The slab is Ni64, with its lowest 32 atoms held, in a cell of 0.85 nm² by 22.5 Å, with a dipole correction. Its k-mesh is 2×2 shifted for structures and 3×3 shifted for energies, which are extrapolated from a Gaussian smearing of 0.2 eV. Each energy had a search for lower electronic states. rev-vdW-DF2's also tested for a magnet, and the other methods have spin only where it found one. Wavenumbers are with the slab held still, so by the reduced mass the stretch of a bond to one of its atoms is too low, by up to about half where that atom is much the lighter. Reactants and products are each at their lowest found, and apart, from runs that aren't among those timed here. Atoms count as bonded within 1.22 times the sum of their covalent radii plus 0.1 Å, and hollows of different stacking aren't told apart.", "search": "The learned potential PET-MAD began 36 scans and 80 guesses with the bonds half made, and refined the lowest, which it also tried at 24 other places. Another learned potential climbed from 32 copies of the lowest tops. DFT tried 3 of the lowest paths, and a lower one may exist. Moves between sites and conformers are taken to be faster than the step. One calculator jumped between all these structures, which is the likely cause of any warning on its trajectory's energy.", "known_errors": ["Against 15 barriers of small molecules on Ru, Rh, Ir and NiAl, derived from measurements (three are those of functionals that match molecular beams, one of them RPBE), the mean absolute error was 0.41 eV (46% of the mean size) in rev-vdW-DF2, 0.50 (55%) in r²SCAN+rVV10, 0.35 (39%) in optB88-vdW and 0.16 (18%) in RPBE. On average rev-vdW-DF2 put the 7 from the gas 0.56 eV (77%) too low, the 5 splittings on the surface 0.29 eV (31%) too low and the 3 recombinations 0.28 eV (22%) too high. In rev-vdW-DF2, 29 differences between them of over 0.2 eV (0.87 on average) were 58% off, and 86% had the right sign. So rev-vdW-DF2 missed our pass mark (0.2 eV and 25%, with differences under 50% off and 85% right in sign). RPBE met it. Trends between faces are barely tested. No measured case had a halogen, a precursor or a large ligand, or was on Mo or a silicide.", "A random 162 steps were searched again on PET-MAD alone, about three times as hard and from another seed. In rev-vdW-DF2 its top was over 0.1 eV lower (about 14% of a typical barrier) in 24, and that much higher in 11. Only 10 of the lower ones were converged saddles that lead to the products, and those were at most 0.5 eV lower.", "As a test of the program alone, VASP made r²SCAN+rVV10 single points on the same structures for 1099 steps of smaller fragments without spin. Its barriers differed from our DFT code's by a mean 0.004 eV (0.6% of their mean size), and by at most 0.03."], "outcome": "The top is a saddle that was converged on DFT's forces, with a negative curvature along its mode. DFT relaxations from its two sides gave the structures before and after it. Those could stop at 0.05 eV/Å, so either may be a shelf and no true minimum.", "top_above_the_reactants_eV": {"rev-vdW-DF2": 0.75, "r²SCAN+rVV10": 0.83, "optB88-vdW": 0.8, "RPBE": 0.83, "range": "0.08 eV, 10% of their mean size (0.08 eV without RPBE)"}, "reaction_energy_eV": {"rev-vdW-DF2": 0.13, "r²SCAN+rVV10": 0.19, "optB88-vdW": 0.21, "RPBE": 0.25, "range": "0.12 eV, 62% of their mean size (0.08 eV without RPBE)", "signs": "agree"}, "rates": {"about": "By transition-state theory, at kT/h over the highest in free energy of the top and the two sides, with no tunnelling, diffusion or count of equivalent paths. Where two fragments meet, a constant is per site, and is to be multiplied by both coverages. The adsorbate's atoms vibrate harmonically on a rigid slab, with imaginary modes and those under 50 cm⁻¹ raised to that, which understates the entropy of what is loosely bound.", "°C": [200, 300, 400], "forward": {"rev-vdW-DF2_zero_point_change_to_the_top_eV": -0.05, "rev-vdW-DF2_prefactor_over_the_top_at_300_°C_per_s": "1.4e+12", "log10_rate_constant_per_s": {"rev-vdW-DF2": [4.6, 5.9, 6.9], "r²SCAN+rVV10": [3.8, 5.3, 6.3], "optB88-vdW": [4.2, 5.6, 6.6], "RPBE": [3.8, 5.3, 6.3], "range": [0.8, 0.6, 0.6], "range_without_RPBE": [0.8, 0.6, 0.6]}}, "backward": {"rev-vdW-DF2_zero_point_change_to_the_top_eV": 0.03, "rev-vdW-DF2_prefactor_over_the_top_at_300_°C_per_s": "2.6e+12", "log10_rate_constant_per_s": {"rev-vdW-DF2": [5.4, 6.6, 7.5], "r²SCAN+rVV10": [5.3, 6.5, 7.4], "optB88-vdW": [5.8, 7.0, 7.8], "RPBE": [5.9, 7.0, 7.8], "range": [0.6, 0.5, 0.4], "range_without_RPBE": [0.5, 0.5, 0.4]}}}, "in_rev-vdW-DF2": {"apart": {"SiCl2CH3*": "Si to 3 Ni; Cl to 1 Ni (×2)", "CH3*": "C to 3 Ni", "SiCl2*": "Cl to 1 Ni; Si to 4 Ni"}, "along_the_path": {"before": {"eV_against_the_top_on_the_structures_mesh": -0.76, "parting_C1–Si5_Å": 1.88, "bonded": "Si to 3 Ni; Cl to 1 Ni (×2)"}, "top": {"eV_against_the_top_on_the_structures_mesh": 0.0, "parting_C1–Si5_Å": 2.32, "bonded": "C to 1 Ni; Si to 3 Ni; Cl to 1 Ni"}, "after": {"eV_against_the_top_on_the_structures_mesh": -0.24, "parting_C1–Si5_Å": 2.94, "bonded": "C to 2 Ni; H to 1 Ni; Si to 3 Ni"}}, "at_the_top": {"bonds_to_the_slab_Å": {"C1–Ni(s)": [2.07], "Si5–Ni(s)": [2.17, 2.18, 2.6], "Cl7–Ni(s)": [2.54]}, "own_bonds_Å": {"C1–H2": 1.12, "C1–H3": 1.1, "C1–H4": 1.11, "C1–Si5": 2.32, "Si5–Cl6": 2.08, "Si5–Cl7": 2.16}, "bader_charge_e": 0.07, "bader_charges_e": {"C1": -0.36, "H2": 0.01, "H3": 0.04, "H4": 0.04, "Si5": 1.74, "Cl6": -0.72, "Cl7": -0.68}, "work_function_eV": {"clean": 5.33, "with_it": 5.11}, "d_band_centre_of_the_bonded_atoms_when_clean_eV": -1.46, "moment_of_the_cell_μB": {"clean": 41.45, "with_it": 40.43}, "largest_move_of_a_slab_atom_Å": 0.24, "wavenumbers_cm-1": "175i 34 62 79 107 130 175 221 229 270 379 408 532 651 704 1202 1334 1384 2673 2911 3011", "structure_Å": "C1 0.00 0.00 2.12; H2 -0.23 -1.08 1.92; H3 -0.92 0.49 2.48; H4 0.69 -0.10 2.98; Si5 1.48 1.76 1.82; Cl6 0.74 2.80 3.46; Cl7 3.22 0.78 2.63; Ni(s) 0.51 0.63 0.22; Ni(s) 3.09 0.68 0.09; Ni(s) 1.83 2.88 -0.01"}}, "run_times": ["a search for a fragment's poses with the learned potential PET-MAD (71 atoms): 478 s on 16 vCPUs (Intel Xeon).", "a search for a step's saddles with the learned potential PET-MAD (71 atoms): 2,709 s on 16 vCPUs (Intel Xeon).", "rev-vdW-DF2 search for a saddle and its ends in our DFT code, with the learned potential PET-MAD choosing the steps, 2 runs (71 atoms): 678 to 1,434 s each on 16 vCPUs (AMD EPYC).", "rev-vdW-DF2 relaxation of a slab in our DFT code (64 atoms): 78 s on 16 vCPUs (AMD EPYC).", "rev-vdW-DF2 single point on a slab in our DFT code, with a search for lower electronic states, 3 runs (64 to 71 atoms): 145 to 326 s each on 16 vCPUs (AMD EPYC, Intel Xeon).", "r²SCAN+rVV10 single point on a slab in our DFT code, with a search for lower electronic states, 2 runs (64 to 71 atoms): 550 to 617 s each on 16 vCPUs (AMD EPYC, Intel Xeon).", "optB88-vdW single point on a slab in our DFT code, with a search for lower electronic states, 2 runs (64 to 71 atoms): 158 to 339 s each on 16 vCPUs (AMD EPYC).", "RPBE single point on a slab in our DFT code, with a search for lower electronic states, 2 runs (64 to 71 atoms): 168 to 316 s each on 16 vCPUs (AMD EPYC, Intel Xeon).", "searches for saddles and their ends with a learned potential, and not DFT (71 atoms): 14 s on one shared H100.", "rev-vdW-DF2 force constants of an adsorbate by finite differences in our DFT code, 2 runs (71 atoms): 707 to 1,436 s each on 16 vCPUs (Intel Xeon)."]}